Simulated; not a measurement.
{"material": "amorphous Zn₄₉Ga₂₃Sn₂₁In₇ oxide", "family": "amorphous oxide semiconductors", "design": {"base": "Zn", "second": "Sn", "second_percent": 21, "third": "Ga", "third_percent": 23, "fourth": "In", "fourth_percent": 7}, "nominal_atomic_percent": {"Ga": 9.75, "In": 2.97, "O": 57.63, "Sn": 8.9, "Zn": 20.76}, "method": "One cell of this glass, which learned potentials quenched from the melt and DFT then relaxed. One cell's values scatter about the glass's. Springs kept the hot anions from pairing. So fast a quench leaves more disorder than a real glass has, and the composition may really crystallise or unmix. VASP then calculated the cells in r²SCAN+rVV10 at one k-point, without spin. A cell counts as relaxed if no force is over 0.15 eV/Å. A learned potential proposes how the ions follow a strain or a field, and directions in which it slides are pinned. That can leave one cell's modulus a fifth too high. The moduli are Voigt's averages, an upper bound. Neighbours are counted within 1.32 times the cation's usual distance to its three nearest anions, and their means are over the cations. The mean bond length averages each kind of bond's median. The formation energy is from the elements' crystals and molecules, whose runs had their own cutoff and k-meshes, with no correction. The electrons' responses are plain r²SCAN's. The spectrum is of independent electrons on a finer mesh, with the empty bands raised by HSE06's shift. Tauc's line is fitted where α is 30,000 to 200,000 per cm, and no gap is given where it ends well below the cells' lowest transitions. The index is at 633 nm, from ε∞ in a finite field, with that spectrum's dispersion.", "check_against_measurements": {"summary": "Against measurements on dense films and bulk glasses of oxides and oxynitrides, this method's mean error, and its root-mean-square error in a change, were: density 1% low and 5% (45 cases); Young's modulus 18% low and 21% (29 cases); index 1% high and 3% (34 cases); dielectric constant κ 3% low and 37% (76 cases); Tauc gap 13% low and 23% (31 cases, and 1 with no value). Over amorphous materials of all sorts, they were 1% high and 2% for 50 bond lengths, and 1% high and 13% for 53 coordination numbers. No formation energy or thermal conductivity was compared.", "properties": {"density": {"bar": "met", "least_change_taken_as_resolved": "12%"}, "Young's modulus": {"bar": "missed, with an error in a change of 21% (23% among films), against a bar of 11% and 64% for predicting no change", "least_change_taken_as_resolved": "26%"}, "refractive index": {"bar": "missed, with an error in a change of 4.1% among films, against a bar of 3.5% and 19% for predicting no change", "least_change_taken_as_resolved": "7%"}, "dielectric constant κ": {"bar": "missed, with an error in a change of 37% (45% among films), against a bar of 15% and 90% for predicting no change", "least_change_taken_as_resolved": "57%"}, "mean bond length": {"bar": "missed, with an error in a change of 2.7% among films, against a bar of 2% and 22% for predicting no change", "least_change_taken_as_resolved": "4%"}, "mean coordination number": {"bar": "missed, with an error in a change of 13% (15% among films), against a bar of 10% and 69% for predicting no change", "least_change_taken_as_resolved": "17%"}}}, "atoms_in_the_cell": {"Ga": 9, "In": 3, "O": 57, "Sn": 9, "Zn": 21}, "density_g_per_cm3": 5.676, "youngs_modulus_gpa": 77.923, "mean_coordination": 4.571, "mean_bond_length_angstrom": 1.987, "formation_energy_ev_per_atom": -1.715, "bulk_modulus_gpa": 70.199, "shear_modulus_gpa": 29.629, "failures": [], "structure_from_the_learned_potential": {"cubic_cell_side_angstrom": 10.821, "positions_angstrom": {"Ga": [[4.396, 6.944, 9.922], [8.146, 0.618, 10.151], [0.951, 0.276, 8.017], [3.732, 7.608, 7.027], [2.595, 2.644, 9.448], [1.517, 0.671, 4.928], [8.917, 5.323, 4.363], [9.719, 6.102, 8.901], [2.339, 10.682, 10.589]], "In": [[2.468, 6.113, 3.693], [7.653, 3.178, 2.183], [5.32, 9.487, 1.115]], "O": [[8.158, 2.334, 6.285], [9.834, 8.099, 8.938], [10.148, 4.167, 8.435], [9.84, 4.013, 3.283], [9.871, 8.75, 6.025], [7.676, 1.362, 3.15], [0.119, 3.902, 0.313], [3.357, 9.438, 0.587], [6.339, 0.116, 10.593], [7.232, 4.571, 3.903], [10.343, 6.412, 10.732], [2.538, 6.906, 10.198], [4.679, 0.56, 2.269], [6.192, 5.049, 6.304], [1.379, 5.696, 1.962], [1.455, 0.796, 1.093], [10.135, 0.455, 7.23], [4.391, 7.325, 5.312], [7.9, 5.854, 9.074], [1.13, 7.688, 4.152], [7.421, 10.459, 5.32], [9.352, 6.58, 3.022], [6.823, 8.262, 7.388], [1.677, 5.518, 5.584], [8.064, 7.834, 0.905], [4.189, 4.821, 3.719], [4.58, 6.439, 8.176], [9.424, 9.583, 3.184], [7.026, 7.336, 4.391], [6.551, 9.487, 2.739], [0.894, 1.789, 9.172], [5.512, 0.626, 7.718], [8.342, 4.748, 0.934], [2.188, 2.2, 3.967], [9.678, 5.813, 5.898], [9.297, 10.349, 0.28], [1.968, 8.113, 6.89], [2.982, 3.706, 0.099], [7.87, 10.408, 8.53], [10.62, 0.89, 4.299], [4.792, 10.061, 4.981], [3.626, 7.569, 2.632], [0.52, 6.32, 7.946], [5.351, 5.963, 0.321], [5.63, 8.351, 10.172], [3.573, 1.143, 9.949], [1.341, 9.833, 9.283], [5.858, 2.986, 1.178], [8.436, 2.178, 9.172], [0.265, 2.971, 6.208], [2.68, 3.82, 8.074], [5.415, 2.125, 4.852], [9.022, 1.938, 0.894], [2.165, 0.507, 6.62], [0.605, 8.643, 1.224], [2.125, 10.21, 3.73], [4.151, 9.206, 7.867]], "Sn": [[8.076, 8.162, 2.884], [10.242, 5.289, 1.649], [5.655, 5.869, 4.597], [6.064, 0.439, 3.865], [9.848, 8.459, 0.07], [9.659, 2.382, 7.56], [0.364, 7.236, 5.923], [5.928, 9.717, 8.718], [1.088, 4.492, 7.199]], "Zn": [[8.761, 8.948, 7.57], [6.733, 3.34, 5.617], [4.017, 0.006, 6.705], [7.247, 6.209, 0.066], [4.644, 4.305, 0.724], [2.359, 7.836, 1.177], [3.868, 2.999, 4.247], [5.057, 1.492, 0.371], [6.292, 8.81, 5.601], [9.071, 3.63, 10.275], [6.553, 6.283, 7.76], [1.462, 7.938, 8.809], [0.541, 9.173, 3.076], [3.557, 8.887, 4.015], [0.173, 1.969, 0.386], [2.756, 0.826, 2.472], [9.405, 10.479, 5.178], [0.107, 2.816, 4.257], [7.209, 0.801, 6.932], [9.106, 0.408, 2.161], [1.756, 5.161, 0.05]]}}, "structure_relaxed_by_dft": {"cubic_cell_side_angstrom": 10.816, "positions_angstrom": {"Ga": [[4.397, 6.945, 9.932], [8.139, 0.635, 10.162], [0.938, 0.249, 8.011], [3.749, 7.602, 7.027], [2.59, 2.624, 9.428], [1.515, 0.68, 4.929], [8.916, 5.323, 4.361], [9.716, 6.105, 8.889], [2.309, 10.649, 10.604]], "In": [[2.477, 6.111, 3.684], [7.652, 3.177, 2.187], [5.311, 9.485, 1.127]], "O": [[8.17, 2.352, 6.279], [9.778, 8.083, 8.923], [10.152, 4.176, 8.418], [9.832, 4.013, 3.27], [9.881, 8.749, 6.017], [7.672, 1.359, 3.149], [0.11, 3.903, 0.306], [3.357, 9.404, 0.57], [6.325, 0.12, 10.594], [7.225, 4.578, 3.891], [10.349, 6.417, 10.721], [2.535, 6.885, 10.198], [4.674, 0.555, 2.28], [6.167, 5.06, 6.291], [1.385, 5.695, 1.956], [1.43, 0.791, 1.107], [10.12, 0.447, 7.203], [4.379, 7.306, 5.301], [7.893, 5.809, 9.082], [1.142, 7.686, 4.135], [7.423, 10.457, 5.328], [9.353, 6.584, 3.019], [6.815, 8.25, 7.394], [1.685, 5.511, 5.569], [8.073, 7.837, 0.903], [4.192, 4.815, 3.697], [4.577, 6.42, 8.185], [9.433, 9.581, 3.195], [7.023, 7.344, 4.382], [6.56, 9.489, 2.736], [0.864, 1.782, 9.157], [5.509, 0.628, 7.718], [8.331, 4.758, 0.942], [2.182, 2.212, 3.964], [9.69, 5.815, 5.898], [9.302, 10.348, 0.287], [1.98, 8.129, 6.874], [2.987, 3.69, 0.082], [7.866, 10.407, 8.534], [10.612, 0.896, 4.279], [4.795, 10.05, 4.993], [3.655, 7.564, 2.631], [0.539, 6.326, 7.934], [5.336, 5.968, 0.36], [5.646, 8.344, 10.181], [3.55, 1.112, 9.944], [1.293, 9.801, 9.297], [5.861, 2.979, 1.177], [8.431, 2.188, 9.148], [0.276, 2.97, 6.195], [2.685, 3.786, 8.033], [5.422, 2.124, 4.852], [8.993, 1.943, 0.877], [2.163, 0.502, 6.626], [0.616, 8.653, 1.217], [2.134, 10.209, 3.737], [4.148, 9.2, 7.893]], "Sn": [[8.085, 8.169, 2.88], [10.236, 5.295, 1.643], [5.655, 5.872, 4.572], [6.065, 0.435, 3.875], [9.855, 8.463, 0.055], [9.675, 2.382, 7.556], [0.381, 7.244, 5.913], [5.93, 9.719, 8.729], [1.093, 4.496, 7.186]], "Zn": [[8.745, 8.952, 7.546], [6.727, 3.347, 5.635], [4.012, 0.003, 6.714], [7.232, 6.219, 0.077], [4.631, 4.304, 0.767], [2.352, 7.807, 1.189], [3.869, 2.998, 4.258], [5.031, 1.495, 0.374], [6.3, 8.805, 5.607], [9.031, 3.654, 10.252], [6.548, 6.265, 7.768], [1.5, 7.921, 8.8], [0.553, 9.188, 3.072], [3.554, 8.877, 4.029], [0.158, 1.971, 0.379], [2.753, 0.837, 2.473], [9.404, 10.489, 5.182], [0.118, 2.824, 4.238], [7.215, 0.82, 6.943], [9.101, 0.409, 2.166], [1.75, 5.143, 0.041]]}}, "run_times": ["melt and quench on the learned potential PET-MAD-S 1.6 (with VASP's single points, to correct its pressure), 6 runs (97 to 99 atoms): 2,308 to 4,054 s each on 16 vCPUs (AMD EPYC, Intel Xeon).", "r²SCAN+rVV10 relaxation in VASP, 6 runs (97 to 99 atoms): 724 to 4,079 s each on 16 vCPUs (AMD EPYC, Intel Xeon).", "r²SCAN response to a field in VASP, 4 runs (97 to 99 atoms): 1,490 to 2,770 s each on 16 vCPUs (AMD EPYC, Intel Xeon).", "r²SCAN+rVV10 force constants in VASP, 4 runs (97 to 99 atoms): 1,728 to 3,134 s each on 16 vCPUs (AMD EPYC).", "r²SCAN+rVV10 elastic constants in VASP, 6 runs (97 to 99 atoms): 2,444 to 4,620 s each on 16 vCPUs (AMD EPYC, Intel Xeon).", "HSE06 levels in VASP, 4 runs (97 to 99 atoms): 261 to 423 s each on 16 vCPUs (AMD EPYC, Intel Xeon).", "r²SCAN optical spectrum in VASP, 4 runs (97 to 99 atoms): 2,223 to 3,157 s each on 16 vCPUs (AMD EPYC)."]}